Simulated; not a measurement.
{"formula": "Si2As2O7", "space_group": "P-1", "property": "Bader charges", "method": {"name": "r²SCAN+rVV10, with Bader's analysis of the density", "program": "our DFT code", "known_error": "In our tests on over 100 crystals, our DFT code's and VASP's mean charges of an element differed by 0.01 e in the median, and by about 0.3 e at most, in perchlorates, where our DFT code's match a calculation with all the electrons."}, "notes": ["Sites are numbered by element in the order of the structure's list, and are given only where an element's atoms differ by 0.05 e or more.", "A Bader charge is not an oxidation state: in a salt it's usually smaller, and in an alloy it also counts how the atoms share the space.", "Our own script averages the atoms' charges, and gives any maximum of the density on a bond between two like atoms of a non-metal or metalloid to those atoms.", "The remaining notes are on the crystal's structure and ground state.", "The gap in r²SCAN+rVV10 is typically 20 to 30% too narrow, by our tests."], "caution": "The crystal's structure or ground state is in some doubt; see the notes after the results.", "values": {"mean_charges_e": {"Si": 3.34, "As": 1.92, "O": -1.5}, "charges_of_unlike_sites_e": {"O1": -1.46, "O2": -1.48, "O3": -1.48, "O4": -1.47, "O5": -1.48, "O6": -1.5, "O7": -1.46, "O8": -1.45, "O9": -1.68, "O10": -1.68, "O11": -1.47, "O12": -1.47, "O13": -1.47, "O14": -1.47}, "mean_basin_volumes_Å3": {"Si": 2.8, "As": 17.2, "O": 16.5}}, "structure": {"cell": {"a": 7.091, "b": 7.02, "c": 12.782, "alpha": 90.11, "beta": 81.1, "gamma": 87.84}, "sites": [["Si", "2i", 0.018, 0.2951, 0.1278], ["Si", "2i", 0.243, 0.158, 0.3832], ["Si", "2i", 0.3636, 0.2855, 0.5977], ["Si", "2i", 0.4081, 0.1748, 0.8114], ["As", "2i", 0.0057, 0.7516, 0.1119], ["As", "2i", 0.1946, 0.7168, 0.6342], ["As", "2i", 0.2403, 0.6908, 0.3345], ["As", "2i", 0.44, 0.247, 0.1522], ["O", "2i", 0.0706, 0.7783, 0.9743], ["O", "2i", 0.0472, 0.2867, 0.3904], ["O", "2i", 0.089, 0.5119, 0.1181], ["O", "2i", 0.1532, 0.7352, 0.7746], ["O", "2i", 0.2135, 0.4623, 0.629], ["O", "2i", 0.1997, 0.9388, 0.3601], ["O", "2i", 0.2063, 0.1648, 0.1434], ["O", "2i", 0.2421, 0.2988, 0.8873], ["O", "2i", 0.3212, 0.1719, 0.4952], ["O", "2i", 0.34, 0.1368, 0.6967], ["O", "2i", 0.4, 0.7013, 0.2117], ["O", "2i", 0.4072, 0.2465, 0.2947], ["O", "2i", 0.4455, 0.9795, 0.8716], ["O", "2i", 0.4159, 0.6448, 0.4196]], "relaxed_in": "r²SCAN+rVV10", "starting_structure": "a calculated one from the Alexandria database"}, "ground_state": {"method": "r²SCAN+rVV10", "program": "our DFT code", "energy_above_hull_meV_per_atom": 56, "magnetic_order": "none"}, "notes_on_the_results": {"notes": ["The remaining notes are on the crystal's structure and ground state.", "The crystal's relaxation moved far from the starting structure."]}, "run_times": {"this_property": ["Our DFT code, r²SCAN+rVV10 single point with Bader charges (44 atoms, 72 k-points): 61 s on 16 vCPUs (Intel Xeon)."]}}